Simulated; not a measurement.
{"formula": "CrB", "space_group": "I4_1/amd", "property": "pair of antisites", "of": {"defect": "B and Cr on each other's sites", "charge": 0}, "method": {"name": "r²SCAN supercell, relaxed in a fixed cell", "program": "dft", "known_error": "It wasn't checked against measurement; in seven tests a larger cell changed it by up to 0.34 eV, and may change it by more where the two atoms aren't neighbours or leave their sites."}, "notes": ["Those differ slightly, which adds to the error of any difference between the runs, and can by itself fail a check."], "caution": "The crystal's structure or ground state is in some doubt; see the notes after the results.", "values": {"energy_to_exchange_two_nearby_atoms_eV": null}, "structure": {"origin_choice": 2, "cell": {"a": 2.907, "c": 15.594}, "sites": [["Cr", "8e", 0, 0.25, 0.0724], ["B", "8e", 0, 0.25, 0.2174]], "relaxed_in": "r²SCAN", "starting_structure": "a calculated one from the Materials Project"}, "ground_state": {"method": "r²SCAN", "program": "dft", "energy_above_hull_meV_per_atom": 0, "magnetic_order": "antiferromagnetic", "kind_of_order_is_decided_in_this_method": false}, "notes_on_the_results": {"notes": ["Its energy isn't settled. It changes the moments of atoms over 5.1 Å away by up to 0.4 μB, so the supercell has left the crystal's magnetic state. In a supercell of 96 atoms that repeats every 9.2 Å, the calculation gave 6.13 eV for the exchange of B–Cr (2.26 Å). The cell's net moment changed by 0.89 μB. A lone swap's energy in this crystal may be very different, so nothing here counts as a value. A learned potential (PET-OMat) gave DFT its first guess.", "The remaining notes are on the crystal's structure and ground state.", "The magnetic order is undecided, since the lowest states are too close to rank with confidence. DFT often gives a metal weak moments that the real one lacks, so this one's may not be real."]}, "run_times": {"this_property": ["The learned potential PET-OMat, relaxations of a supercell with an antisite pair (96 atoms, 3 defect positions): 65 s on 16 vCPUs (AMD EPYC).", "r²SCAN relaxation in a fixed cell, 4 runs (96 atoms, 3×3×3 k-mesh, spin-polarised): from 8.2 min (5 steps) to 19 min (13 steps) on 16 vCPUs (AMD EPYC), summing to 55 min.", "r²SCAN single point, 6 runs (spin-polarised): from 10 s (16 atoms, 162 k-points) to 9.4 min (96 atoms, 3×3×3 k-mesh) on 16 vCPUs (AMD EPYC), summing to 32 min.", "r²SCAN single point (96 atoms, 210 k-points, spin-polarised): 25 min on 32 vCPUs (AMD EPYC).", "r²SCAN single point, with its SCF unconverged (96 atoms, 3×3×3 k-mesh, spin-polarised): 36 min on 16 vCPUs (AMD EPYC).", "r²SCAN single point (96 atoms, 3×3×3 k-mesh, spin-polarised): 39 min on 32 vCPUs (AMD EPYC).", "r²SCAN relaxation in a fixed cell, with its SCF unconverged, 2 runs (96 atoms, 3×3×3 k-mesh, spin-polarised): 44 min to 1.7 h each on 16 vCPUs (AMD EPYC).", "r²SCAN relaxation in a fixed cell, out of memory (96 atoms, 3×3×3 k-mesh, spin-polarised): 4 s on 32 vCPUs (AMD EPYC).", "Together these used 106 vCPU-hours.", "Its runs, timed or not, include those on the perfect crystal."]}}